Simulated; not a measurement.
{"formula": "BaSr5S6", "space_group": "C2/m", "property": "phonon spectrum", "method": {"name": "harmonic phonons by finite displacements in r²SCAN+rVV10", "program": "The DFT code for the forces and phonopy 4.13 for the interpolation, with our own scripts for the force constants and sums", "known_error": "In our tests of r²SCAN on insulators without moments, the highest optical frequency at Γ, without any longitudinal shift, was typically 1.3% from the measured one (91 crystals) and the entropy at 298 K 1.2% (62), with nine in ten within about 6 and 4%, but one soft polar mode was 30% too low."}, "notes": ["The force constants are from frozen waves at 6 distinct wavevectors, on a superlattice that is at least 14 Å across.", "The LO–TO splitting is from Born charges and ε∞ found by perturbation theory with r²SCAN.", "The optical frequencies at Γ are without the shift of the longitudinal modes.", "The sums over the modes are given whether or not the crystal survives to each temperature, and leave out anharmonicity and thermal expansion.", "An instability between the calculated wavevectors could be missed, as could a weak one to a uniform strain.", "The Debye temperature is that of a Debye spectrum with the same mean frequency, and can lie far from the usual one, which rests on the sound waves.", "The dispersion's lines are in the reciprocal axes of the conventional cell, and run from Γ up to the wave that doubles the primitive cell. A point with * is interpolated, which is least sure for the lowest branches, and can make a real mode imaginary. At ζ = 0 the longitudinal modes have their shift for that direction.", "Wavevectors q are in the reciprocal axes of the conventional cell. After ≡ comes the shortest equivalent one.", "The remaining notes are on the crystal's structure and ground state.", "The gap in r²SCAN+rVV10 is typically 20 to 30% too narrow, by our tests."], "structure": {"cell": {"a": 7.451, "b": 12.905, "c": 7.448, "beta": 109.5}, "sites": [["Ba", "2a", 0, 0, 0], ["Sr", "2d", 0, 0.5, 0.5], ["Sr", "4g", 0, 0.3331, 0], ["Sr", "4h", 0, 0.1661, 0.5], ["S", "4i", 0.2568, 0, 0.7447], ["S", "8j", 0.2441, 0.329, 0.7456]], "relaxed_in": "r²SCAN+rVV10", "starting_structure": "a calculated one from the Alexandria database"}, "values": {"has_imaginary_modes": false, "highest_frequency_cm-1": 289, "optical_frequencies_at_gamma_cm-1": [92, 96, 97, 103, 104, 108, 108, 115, 115, 115, 135, 138, 143, 145, 171, 177, 178, 179, 179, 180, 184, 190, 193, 201, 204, 211, 214, 219, 221, 225, 229, 230, 253], "highest_longitudinal_frequency_at_gamma_cm-1": 289, "frequencies_at_zone_boundary_cm-1": {"q = (1, 0, 0) ≡ (0, 1, 0)": [61, 67, 75, 80, 83, 85, 98, 101, 104, 106, 108, 115, 117, 118, 128, 139, 143, 172, 176, 177, 180, 181, 185, 189, 192, 194, 198, 203, 213, 213, 223, 226, 226, 248, 261, 273], "q = (1/2, 1/2, 0)": [63, 70, 76, 82, 84, 96, 97, 104, 104, 106, 109, 114, 121, 122, 137, 138, 143, 146, 177, 178, 183, 184, 187, 189, 194, 194, 201, 203, 213, 216, 225, 226, 234, 239, 259, 269], "q = (1/2, 1/2, 1/2)": [67, 74, 76, 77, 84, 85, 90, 93, 97, 102, 104, 104, 129, 130, 131, 138, 144, 172, 177, 181, 181, 183, 183, 187, 191, 191, 196, 202, 211, 215, 219, 230, 237, 248, 251, 262], "q = (0, 0, 1/2)": [68, 68, 74, 74, 90, 100, 103, 104, 108, 110, 112, 113, 114, 116, 136, 139, 142, 145, 178, 178, 179, 180, 184, 190, 194, 197, 207, 208, 214, 214, 222, 228, 228, 230, 273, 276], "q = (1, 0, 1/2) ≡ (0, 1, 1/2)": [73, 73, 81, 82, 84, 90, 92, 93, 96, 97, 104, 114, 136, 136, 137, 138, 140, 144, 179, 183, 184, 184, 185, 186, 189, 196, 199, 203, 208, 217, 229, 234, 235, 245, 248, 255]}, "dispersion_cm-1": {"(ζ, 0, 0)": {"ζ = 0": [0, 0, 0, 92, 96, 97, 103, 104, 108, 108, 115, 115, 115, 135, 138, 143, 145, 172, 178, 179, 179, 180, 183, 190, 193, 201, 204, 206, 214, 219, 219, 225, 229, 230, 253, 288], "ζ = 1/2*": [69, 71, 77, 78, 87, 91, 95, 100, 103, 107, 111, 112, 114, 137, 137, 139, 140, 146, 177, 177, 182, 183, 187, 190, 192, 195, 201, 204, 214, 217, 222, 226, 235, 244, 248, 275], "ζ = 1": [61, 67, 75, 80, 83, 85, 98, 101, 104, 106, 108, 115, 117, 118, 128, 139, 143, 172, 176, 177, 180, 181, 185, 189, 192, 194, 198, 203, 213, 213, 223, 226, 226, 248, 261, 273]}, "(0, ζ, 0)": {"ζ = 0": [0, 0, 0, 92, 96, 97, 103, 104, 108, 108, 115, 115, 115, 136, 138, 143, 145, 171, 177, 179, 179, 180, 184, 187, 193, 201, 204, 211, 214, 219, 221, 225, 226, 229, 253, 289], "ζ = 1/2*": [32, 45, 62, 86, 89, 95, 100, 102, 105, 107, 110, 113, 115, 119, 129, 148, 160, 165, 175, 179, 180, 182, 184, 187, 193, 200, 201, 210, 212, 214, 214, 222, 236, 241, 252, 283], "ζ = 1": [61, 67, 75, 80, 83, 85, 98, 101, 104, 106, 108, 115, 117, 118, 128, 139, 143, 172, 176, 177, 180, 181, 185, 189, 192, 194, 198, 203, 213, 213, 223, 226, 226, 248, 261, 273]}, "(0, 0, ζ)": {"ζ = 0": [0, 0, 0, 92, 96, 97, 103, 104, 108, 108, 115, 115, 115, 135, 138, 143, 145, 174, 177, 178, 179, 180, 183, 190, 193, 201, 204, 205, 214, 219, 219, 225, 229, 230, 253, 288], "ζ = 1/4*": [38, 39, 56, 91, 91, 93, 101, 104, 107, 110, 112, 113, 115, 136, 139, 142, 144, 154, 177, 178, 178, 180, 186, 187, 196, 198, 202, 208, 214, 217, 221, 227, 229, 230, 261, 285], "ζ = 1/2": [68, 68, 74, 74, 90, 100, 103, 104, 108, 110, 112, 113, 114, 116, 136, 139, 142, 145, 178, 178, 179, 180, 184, 190, 194, 197, 207, 208, 214, 214, 222, 228, 228, 230, 273, 276]}}, "density_of_states": {"bin_width_cm-1": 20, "percent_of_modes": [0, 1, 2, 6, 13, 14, 8, 6, 7, 18, 10, 8, 5, 3, 0]}, "mean_frequency_cm-1": 157, "mean_frequency_by_element_cm-1": {"Ba": 99, "Sr": 120, "S": 198}, "debye_temperature_of_the_mean_frequency_K": 302, "widest_gap_cm-1": 0, "zero_point_energy_meV_per_atom": 29.3, "vibrational_free_energy_meV_per_atom": {"50 K": 29, "100 K": 25, "200 K": 5, "298 K": -26, "600 K": -163, "1000 K": -405}, "vibrational_entropy_J_per_K_mol_atoms": {"50 K": 3.4, "100 K": 11.7, "200 K": 25.4, "298 K": 34.5, "600 K": 51.5, "1000 K": 64.1}, "isochoric_heat_capacity_J_per_K_mol_atoms": {"50 K": 7.5, "100 K": 16.5, "200 K": 22.2, "298 K": 23.6, "600 K": 24.6, "1000 K": 24.8}, "isochoric_specific_heat_at_298_K_J_per_g_K": 0.369, "mean_on_site_force_constant_N_per_m": {"Ba": 94, "Sr": 82, "S": 78}, "rms_displacement_along_one_axis_at_298_K_Å": {"Ba": 0.091, "Sr": 0.093, "S": 0.095}, "rms_displacement_along_one_axis_at_0_K_Å": {"Ba": 0.038, "Sr": 0.043, "S": 0.054}, "rms_displacement_by_axis_at_298_K_Å": {"Ba": {"a": 0.091, "b": 0.091, "c": 0.091}, "Sr": {"a": 0.093, "b": 0.093, "c": 0.093}, "S": {"a": 0.095, "b": 0.095, "c": 0.095}}}, "ground_state": {"method": "r²SCAN+rVV10", "program": "dft", "energy_above_hull_meV_per_atom": 11, "magnetic_order": "none"}, "notes_on_the_results": {"notes": ["The zone's boundary is listed only where a wave doubles the cell. The softest mode there has 47% of its kinetic energy on Ba, 37% on Sr and 16% on S. Ba moves furthest.", "The spectrum has no gap wider than 6 cm⁻¹."]}, "run_times": {"this_property": ["r²SCAN+rVV10 single point (12 atoms, 4×4×4 k-mesh): 23 s on 4 vCPUs (AMD EPYC).", "r²SCAN+rVV10 single point, 98 runs: from 7 s (12 atoms, 4×4×4 k-mesh) to 45 s (24 atoms, 32 k-points) on 16 vCPUs, summing to 25 min.", "r²SCAN DFPT permittivity and Born charges with their ground state (12 atoms, 3×3×3 k-mesh, further k-points of its own for the field's response): 19 s on 16 vCPUs (AMD EPYC).", "phonopy, phonon spectrum and thermal properties from given force constants (12 atoms): 3 s on 4 vCPUs (AMD EPYC).", "phonopy, phonon density of states from given force constants (12 atoms): 2 s on 4 vCPUs (AMD EPYC).", "phonopy, phonon dispersion from given force constants (12 atoms): 2 s on 4 vCPUs (AMD EPYC).", "Together these used 6.8 vCPU-hours."]}}